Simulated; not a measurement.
{"formula": "Mg6SeS5", "space_group": "C2/m", "property": "point defect", "of": {"defect": "Li on Mg's site", "site": ["Mg", "4i", 0.2568, 0, 0.7463]}, "method": {"name": "HSE06 supercell at one k-point, with the atoms held where r²SCAN left them after a search in PBEsol, and corrected for its size", "program": "VASP 6.6.1, with our DFT code for the band gap and the permittivities, and pydefect 0.10.1 for the correction", "known_error": "Only two deep acceptors' levels were checked, which were 0.06 and 0.13 eV deeper than measured; it binds localised holes less deeply than our study in r²SCAN, by up to 2 eV in the widest gaps."}, "notes": ["This Li has no valence electron left to give once the defect's charge is −1, so at +1 the further holes are on the host's atoms, some of which may have formed a new bond. Only the nearest neighbours are listed, so longer bonds may be left out.", "The remaining notes are on the crystal's structure and ground state.", "The gap in r²SCAN is typically 20 to 30% too narrow, by our tests."], "caution": "Some of these results are doubtful; see the notes after them.", "structure": {"cell": {"a": 6.43, "b": 11.138, "c": 6.428, "beta": 109.47}, "sites": [["Mg", "4i", 0.2568, 0, 0.7463], ["Mg", "8j", 0.245, 0.3293, 0.7475], ["Se", "2a", 0, 0, 0], ["S", "2d", 0, 0.5, 0.5], ["S", "4g", 0, 0.3336, 0], ["S", "4h", 0, 0.1667, 0.5]], "relaxed_in": "r²SCAN", "starting_structure": "a calculated one from the Alexandria database"}, "values": {"host_band_gap_eV": 3.54, "stable_charges": null, "transition_levels": [{"charges": "+1/0", "above_valence_band_eV": null, "below_conduction_band_eV": null}, {"charges": "0/-1", "above_valence_band_eV": null, "below_conduction_band_eV": null}]}, "ground_state": {"method": "r²SCAN", "program": "our DFT code", "energy_above_hull_meV_per_atom": 9, "magnetic_order": "none"}, "notes_on_the_results": {"notes": ["Charges from +1 to −1 were calculated, in a supercell of 48 atoms whose images lie 9.8 Å apart. There, at one mean-value k-point, away from Γ, VASP relaxed eight defect structures with PBEsol, and then, with r²SCAN, the best at each charge that the defect held. A relaxation stops, often at its first step in the second functional, once it is predicted to gain under 4 meV more in the first or 8 meV in the second, and that gain is counted. One that runs out of steps may have up to 50 meV left. The size correction (after Kumagai and Oba) uses a static permittivity of 15.3. Of two sites it is on the one that is lowest at a charge of −1, by 0.01 eV in PBEsol. Its other charges were started only there, and on another site its levels may differ.", "VASP then ran HSE06 on three of the defect's structures and on the perfect cell, with the atoms held. Those are the states that were stable in r²SCAN or might become so, and the hybrid hasn't tested any other charge. The valence-band top is the perfect cell's highest level, moved by r²SCAN's step from its k-point to the true top, and the gap of 3.5 eV is HSE06's by our DFT code.", "As the Fermi level rises through the gap, the defect's charge seems to go from +1 to 0, then −1. (+1/0) isn't settled: at a charge of 0, the study in r²SCAN, with self-interaction taken out, traps its hole, and the hybrid binds it less than that study does, and by under 0.6 eV if at all, on a structure from that study. The charge of +1 may not be stable at all, since the state at a charge of 0 may lie lower. (0/−1) isn't settled: at a charge of 0, the study in r²SCAN, with self-interaction taken out, traps its hole, and the hybrid binds it less than that study does, and by under 0.6 eV if at all, on a structure from that study. Whatever that state's energy, the charges +1 and −1 cross 0.11 eV above the valence-band top and 3.43 eV below the conduction-band bottom, so the acceptor level is at least that deep.", "Counting from the valence-band top, the study from r²SCAN's energies, in the same gap, has (0/−1) at 0.52 eV. That study's energy at a charge of 0 isn't plain r²SCAN's, whose self-interaction tends to spread a carrier. The trapped hole's energy is taken from its orbital, as calculated in the same structure without that carrier.", "At a charge of −1, it has 5 S at 2.59 to 2.70 Å and 1 Se at 2.70 Å, where Mg had 5 S at 2.57 to 2.63 Å and 1 Se at 2.68 Å. At a charge of +1, it has 5 S at 2.40 to 2.80 Å and 1 Se at 2.48 Å, where Mg had 5 S at 2.57 to 2.63 Å and 1 Se at 2.68 Å, and lies 0.4 Å off the site, and 2 S atoms have moved 0.8 Å towards the defect's site.", "With self-interaction taken out, the study in r²SCAN traps a hole 0.52 eV from the valence-band top, at a charge of 0. Methods can differ by half an eV or more on such a carrier, even on one structure.", "These further numbers aren't settled. A state at a charge of 0 isn't counted, since a carrier is bound less than in r²SCAN with its self-interaction taken out. If it is counted, then by HSE06's own states, at +1, 0 and −1, (+1/0) lies 0.07 eV above the valence-band top, and (0/−1) lies 0.16 eV above the valence-band top. The energy of so spread a hole depends on the cell. At its one k-point, the perfect crystal's highest filled level lies 0.04 eV below the valence-band top, and the hole gains up to 0.15 eV by exchange with itself.", "No starting structure put a second hole into the first one's distortion, so a state with two may lie lower than any here, which would deepen its level or add one.", "HSE06 often makes so wide a gap too narrow, by a few tenths of an eV or, in the widest, by over 2 eV, so levels may lie further from one edge or both than is given, and one just inside the true gap may be missed."]}, "run_times": {"this_property": ["Our DFT code, r²SCAN single point (12 atoms, 36 k-points): 8 s on 4 vCPUs (AMD EPYC).", "Our DFT code, HSE06 single point with band energies (12 atoms, 3×3×3 k-mesh, bands at 3 k-points): 40 s on 16 vCPUs (AMD EPYC).", "Our DFT code, r²SCAN single point with band energies (12 atoms, 100 k-points, bands at 4 k-points): 9 s on 4 vCPUs (AMD EPYC).", "Our DFT code, r²SCAN DFPT Γ-point phonons, permittivity and Born charges with their ground state (12 atoms, 36 k-points, further k-points of its own for the field's response): 37 s on 16 vCPUs (AMD EPYC).", "pydefect, finite-size charge corrections, 16 runs: 1 to 2 s each on 4 vCPUs, summing to 26 s.", "Its runs, timed or not, include those on the perfect crystal, and the semilocal search for the defect's structures."]}}